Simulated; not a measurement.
{"formula": "RbEuW2O8", "space_group": "C2/c", "property": "magnetic ordering temperature, exchange couplings and magnons", "method": {"name": "r²SCAN+U (U = 5.4 eV on Eu) linear response, with a classical Monte Carlo", "program": "The DFT code and UppASD 6.0.2", "known_error": "Our tests had too few crystals with such spins to give its error."}, "notes": ["These values belong to the calculated collinear order, which may well not be the real one, and another order would have others.", "The spins are turned slightly, with all the electrons free to relax, and the energy is mapped on E = −Σ J e·e over pairs of unit vectors, so a positive J favours parallel spins.", "The response is on a k-mesh of 32 points, with 492 empty bands and a smearing of 0.05 eV.", "The Curie–Weiss temperature is much rougher than an ordering temperature, and can have the wrong sign where couplings compete.", "With the same couplings, quantum spins S would have mean-field and Curie–Weiss temperatures (S + 1)/S times as large as these classical ones.", "The model leaves out the spins' dipolar energy, which matters where they order at a few kelvin.", "With a U the couplings and magnons may still be too strong. Classical spins order too low, which can hide that in the temperature.", "The values leave out spin–orbit coupling.", "The remaining notes are on the crystal's structure and ground state.", "r²SCAN puts Eu's filled 4f levels too high, which narrows the gap of a compound of divalent Eu or closes it, and its volume can be 5% too small. It also binds trivalent Eu too weakly, by about 0.6 eV for each Eu atom beyond its usual error, in our test against measurement.", "Beside the open 4f shell of trivalent Ce, Eu or Yb, the gap in r²SCAN usually opens at the 4f levels, and was 4 to 8 times too narrow in our tests on five oxides.", "r²SCAN can choose the wrong magnetic order, or give one to a crystal that really has none."], "caution": "Some of these results are doubtful; see the notes after them.", "structure": {"cell": {"a": 10.733, "b": 10.59, "c": 7.627, "beta": 130.47}, "sites": [["Rb", "4e", 0, 0.1978, 0.25], ["Eu", "4e", 0, 0.772, 0.25], ["W", "8f", 0.1938, 0.4991, 0.7319], ["O", "8f", 0.0246, 0.3937, 0.9736], ["O", "8f", 0.1305, 0.0778, 0.6943], ["O", "8f", 0.1879, 0.4297, 0.4374], ["O", "8f", 0.2287, 0.1566, 0.1344]], "relaxed_in": "r²SCAN", "starting_structure": "a calculated one from the Materials Project"}, "values": {"neel_temperature_K": null}, "ground_state": {"method": "r²SCAN", "program": "dft", "energy_above_hull_meV_per_atom": 0, "magnetic_order": "antiferromagnetic"}, "notes_on_the_results": {"notes": ["None of the figures below is given as a value, since its Eu has the moment of the trivalent ion, whose real orbital moment cancels its spin, so that the real crystal may lack the model's spins on Eu.", "In this calculation it is an insulator. Its spins are Eu 6.00 μB, with what they induce around them.", "The chief couplings in meV, each with the first atom's number of such neighbours and how their spins lie: Eu–Eu +0.08 (2 at 4.12 Å, parallel), −0.02 (2 at 6.91 Å, half opposed), +0.01 (4 at 7.54 Å, half opposed).", "All of one atom's couplings add up to: Eu +0.16 meV. In such a sum each counts as positive where it favours this order. The model fades them out between 7 and 14 Å, and each sum is of the faded ones, though the chief couplings are given whole.", "Cooled in UppASD, the model ends in a spiral or canted state, under 0.01 meV per spin below this order. That gain is 4.8% of the cooled state's energy. In that state the Eu–Eu pairs at 6.91 Å that are opposed in this order have a mean cosine of +0.24, and the Eu–Eu pairs at 7.54 Å that are opposed in this order have a mean cosine of +0.40.", "In a classical Monte Carlo (UppASD) the cooled state orders at 0.13 K, against 0.65 K in mean field. That state isn't the collinear order that was calculated. Couplings from small turns may not hold so far from the calculated order, so they suggest only that turning some spins would lower it. The Curie–Weiss temperature is +0.65 K for these classical spins.", "In our tests this response put near neighbours' couplings up to about 4 meV too far in favour of the order that it started from. With couplings as weak as these, that can decide whether the order is stable, and raise its temperature and its magnons' energies and speeds.", "The remaining notes are on the crystal's structure and ground state.", "Its Eu has a moment of about 6 μB, which marks it as trivalent, or nearly so. The real trivalent ion has no moment in its ground state, since its orbital moment, which is left out here, cancels its spin. r²SCAN also puts its one empty majority-spin 4f level at or just above the Fermi level, which closes any real gap or makes it far too narrow."]}, "run_times": {"this_property": ["r²SCAN+U single point (48 atoms, 24 k-points, spin-polarised, light settings): 1.7 min on 16 vCPUs (Intel Xeon).", "r²SCAN+U single point with exchange couplings (48 atoms, 32 k-points, spin-polarised): 25 min on 32 vCPUs (Intel Xeon).", "UppASD, classical Heisenberg Monte Carlo temperature scan with the model's ground state (4 spins and 148 couplings per cell, supercells of some thousands of spins): 21 s on 16 vCPUs (AMD EPYC).", "Together these used 14 vCPU-hours."]}}